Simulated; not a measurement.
{"material": "amorphous SiO₂/largely crystalline HfO₂ with an oxide layer of 75% Pa and 25% Ga", "family": "dipole layers between amorphous silica and largely crystalline hafnia", "design": {"dopant": "Pa", "codopant": "Ga", "share": 25}, "added_cations_1e14_per_cm2": {"Ga": 1.81, "Pa": 5.44}, "method": "Learned potentials made this structure. NEP89 quenched the two films, and PET-MAD relaxed them, and then, with every mass set to 25 u, melted the middle of the stack at 5000 K, held it at 3200 K for 4.5 ps, cooled it to 1400 K in 9 ps and then to 100 K, and relaxed it. r²SCAN at 500 eV (PAW, Γ point, dipole correction) then relaxed it for up to 12 steps, towards 0.12 eV/Å. Atoms tagged 0 stayed where the potentials put them, and those tagged 2 moved as one body. The undoped stacks' and crystalline oxides' values were calculated beforehand in the DFT code, with the same PAW files. A threshold shift is the vacuum step of a blank, which is the same stack with a layer of HfO₂, less this stack's.", "check_against_measurements": "This method missed its check: for six elements, differences between mean shifts were 0.32 V off, where 0.25 was allowed and predicting no change gives 0.44. That supports a large change's direction, and not its size. The other quantities are unchecked. No measured shift was compared for Ga. No measured shift was compared for Pa.", "limits": "There is no silicon channel, gate metal or fixed charge, and the layer was put at the interface by hand. The potentials have no explicit long-range electrostatics. PET-MAD's energies favour large dipoles more than r²SCAN's do, so it probably exaggerates differences between layers. The slab's free faces can set its gap. The melt's height is fixed by an assumed volume for each oxide, which the added thickness mostly repeats.", "note": "This is one small glass. Its step scatters from glass to glass by 0.6 to 1.2 V, depending on the layer, so only the mean of many is a prediction. A state's shares are as the DFT code divides it among the atoms, and another division would give other shares.", "zero_of_the_shifts": "The blank only adds HfO₂ to HfO₂, which should shift nothing, yet its vacuum step lies 0.26 ± 0.05 V from that of the stack with no layer, for an unknown cause. So the zero of these shifts is unsure by about that much, and those from the blank were mostly more negative than the measured ones. This layer's mean shift is negative from the blank and positive from the stack with no layer, so the calculation doesn't show which way it moves a threshold.", "threshold_shift_of_all_cells_V": {"mean": -0.136, "standard_error": 0.065, "cells": 128, "mean_from_the_stack_with_no_layer": 0.129}, "r2SCAN": {"vacuum_step_hafnia_less_silica_eV": -1.779, "slab_gap_eV": 2.511, "highest_filled_state_shares": {"O": 0.96, "Si": 0.03, "Hf": 0.0, "Pa": 0.0, "Ga": 0.01}, "lowest_empty_state_shares": {"O": 0.1, "Si": 0.0, "Hf": 0.01, "Pa": 0.89, "Ga": 0.0}, "threshold_shift_V": 0.23, "largest_force_left_eV_per_angstrom": 0.08, "dopants": {"Ga": {"effective_coordination_number": 3.87, "oxygen_bond_angstrom": 1.853, "share_of_its_oxygens_on_Si": 0.62, "share_of_its_oxygens_on_Hf": 0.25}, "Pa": {"effective_coordination_number": 5.76, "oxygen_bond_angstrom": 2.191, "share_of_its_oxygens_on_Si": 0.4, "share_of_its_oxygens_on_Hf": 0.6}}, "Si_O_Si_bridges": 38, "oxygens_on_one_Si": 20, "O_O_bonds": 0}, "structure_from_the_learned_potentials": {"cell_angstrom": [10.5, 10.5, 30.0], "elements": "O O Si O O O O O O O Si O O O Si Si O O Si Si O O Si Si O O Si O Si Si O Si Si Si Si Si O Si Si O Si O Si O O O O O Si O O O O O O Si O O O O O O O Si O O Si O O O O O Hf O O Hf O O O O O Hf Hf Hf O Hf O O O O Hf O O O Hf O O Hf Hf O O O O O O O Hf O O O Hf Hf Hf O O O O O O O O Hf O O O Hf Hf Hf O Hf O Hf O O Hf O O O O Hf Hf Hf O O O O O O O O O Pa O Pa Pa O O O Pa Ga O O O O O Ga Pa Pa O O", "tags": "01011101001011010000100101111100011100000000010100001111011111011111100021121221221111222221221111221121121221112112212122112112122221121122122111111111111111111111111111", "positions_angstrom": [[8.918, 8.432, 8.59], [3.94, 9.557, 12.853], [9.775, 1.052, 7.356], [8.111, 2.034, 10.949], [9.339, 9.408, 11.165], [5.313, 0.755, 11.587], [4.837, 8.443, 8.188], [1.842, 3.49, 12.714], [6.283, 1.078, 8.804], [0.777, 1.049, 6.769], [6.672, 7.746, 11.855], [5.702, 6.305, 5.759], [1.111, 8.553, 12.191], [4.97, 6.245, 10.099], [7.134, 6.383, 6.632], [0.514, 7.086, 11.803], [3.78, 4.45, 5.505], [2.109, 9.531, 5.644], [1.842, 8.138, 6.485], [5.511, 2.351, 8.158], [7.549, 8.997, 16.185], [2.535, 3.349, 7.458], [4.111, 5.93, 6.155], [8.924, 3.37, 10.603], [6.579, 3.515, 7.935], [10.396, 7.167, 10.301], [0.107, 9.866, 12.111], [1.613, 5.943, 11.832], [8.725, 7.889, 16.239], [9.114, 8.145, 10.151], [4.159, 5.885, 7.779], [8.142, 3.76, 7.657], [2.794, 3.078, 9.027], [3.336, 8.627, 14.06], [2.435, 4.581, 11.682], [8.369, 1.868, 15.023], [8.94, 2.442, 7.057], [2.239, 0.499, 6.342], [9.228, 8.556, 6.999], [8.087, 7.658, 6.23], [5.133, 6.892, 8.622], [8.111, 5.044, 6.632], [3.501, 2.99, 6.194], [4.367, 2.756, 9.227], [4.866, 2.257, 6.684], [10.333, 10.42, 13.583], [2.849, 6.98, 5.836], [6.094, 3.772, 10.934], [3.508, 9.333, 8.517], [3.264, 0.193, 7.623], [6.653, 6.576, 8.174], [2.259, 8.384, 8.054], [7.8, 7.423, 10.771], [10.145, 0.142, 18.877], [0.848, 0.495, 11.247], [4.557, 9.862, 11.353], [0.204, 7.961, 6.542], [2.484, 4.238, 10.106], [10.484, 2.936, 10.638], [6.178, 6.176, 12.313], [5.578, 8.629, 11.086], [9.768, 6.825, 12.808], [8.663, 4.085, 9.168], [0.506, 1.523, 10.077], [3.529, 9.75, 10.092], [8.768, 4.517, 11.738], [5.359, 5.13, 11.212], [1.931, 1.79, 9.397], [3.308, 4.528, 14.903], [9.102, 10.183, 6.747], [2.8, 1.732, 5.411], [9.939, 0.973, 8.976], [10.298, 7.956, 24.162], [5.054, 10.099, 20.871], [8.396, 5.162, 20.912], [6.797, 2.709, 24.164], [1.651, 5.207, 20.944], [1.55, 4.002, 24.536], [3.298, 1.233, 22.775], [6.745, 2.723, 18.514], [10.296, 9.208, 22.578], [3.298, 2.707, 24.162], [3.255, 4.18, 17.048], [10.234, 9.386, 20.501], [8.604, 2.704, 20.22], [8.071, 6.566, 19.374], [8.548, 1.563, 24.589], [3.298, 6.484, 22.777], [6.799, 6.483, 22.776], [8.546, 9.252, 24.536], [8.548, 5.371, 23.064], [8.539, 0.03, 20.996], [10.298, 6.486, 22.773], [1.546, 1.561, 24.587], [1.519, 1.195, 18.803], [1.454, 3.498, 16.228], [7.305, 2.256, 16.195], [10.331, 3.824, 20.401], [3.298, 7.958, 24.164], [5.047, 1.561, 24.588], [4.912, 5.547, 16.609], [3.621, 7.463, 19.848], [10.297, 1.235, 22.776], [4.988, 2.406, 20.242], [4.698, 8.326, 15.039], [5.048, 6.811, 24.588], [2.027, 6.422, 19.354], [6.797, 9.207, 22.58], [10.297, 3.958, 22.582], [8.622, 4.248, 16.931], [6.927, 9.364, 20.424], [6.522, 4.15, 16.869], [6.799, 7.956, 24.163], [1.456, 0.675, 16.941], [1.502, 2.657, 20.505], [5.043, 4.002, 24.537], [8.544, 4.003, 24.538], [3.034, 2.535, 18.431], [6.798, 1.234, 22.777], [5.052, 4.887, 21.013], [8.55, 6.811, 24.589], [5.048, 0.121, 23.064], [8.777, 8.041, 20.539], [10.482, 2.806, 18.448], [3.297, 3.958, 22.579], [3.365, 3.647, 20.474], [6.683, 3.83, 20.377], [1.546, 0.122, 23.061], [1.168, 8.184, 19.774], [5.047, 5.372, 23.064], [5.047, 9.252, 24.537], [8.546, 0.122, 23.063], [6.797, 3.956, 22.581], [8.941, 7.083, 17.647], [3.211, 9.228, 20.446], [1.546, 9.252, 24.535], [8.94, 3.129, 14.215], [10.359, 5.426, 19.119], [3.298, 9.206, 22.579], [10.298, 2.707, 24.164], [0.531, 10.207, 15.468], [1.547, 5.372, 23.064], [1.546, 6.811, 24.589], [6.974, 0.149, 18.76], [0.186, 5.197, 14.711], [6.958, 8.428, 13.288], [3.265, 10.462, 18.85], [4.014, 4.889, 12.147], [8.364, 6.633, 15.272], [6.534, 7.774, 19.403], [5.172, 0.252, 16.418], [4.992, 1.245, 18.279], [10.168, 8.531, 15.979], [4.799, 5.942, 14.487], [8.636, 1.603, 18.264], [9.452, 1.091, 15.991], [7.569, 0.808, 14.074], [2.252, 9.424, 14.858], [6.222, 9.887, 14.781], [1.576, 4.015, 14.406], [1.822, 5.99, 17.294], [6.783, 5.09, 18.755], [3.386, 4.908, 18.939], [4.858, 2.979, 16.802], [6.505, 4.685, 14.759], [6.37, 1.842, 10.588], [10.437, 5.078, 16.923], [8.663, 5.238, 13.646], [3.137, 7.061, 13.698], [1.537, 10.473, 20.899]]}, "structure_after_r2SCAN": {"cell_angstrom": [10.5, 10.5, 30.0], "elements": "O O Si O O O O O O O Si O O O Si Si O O Si Si O O Si Si O O Si O Si Si O Si Si Si Si Si O Si Si O Si O Si O O O O O Si O O O O O O Si O O O O O O O Si O O Si O O O O O Hf O O Hf O O O O O Hf Hf Hf O Hf O O O O Hf O O O Hf O O Hf Hf O O O O O O O Hf O O O Hf Hf Hf O O O O O O O O Hf O O O Hf Hf Hf O Hf O Hf O O Hf O O O O Hf Hf Hf O O O O O O O O O Pa O Pa Pa O O O Pa Ga O O O O O Ga Pa Pa O O", "tags": "01011101001011010000100101111100011100000000010100001111011111011111100021121221221111222221221111221121121221112112212122112112122221121122122111111111111111111111111111", "positions_angstrom": [[8.918, 8.432, 8.59], [3.823, 9.62, 12.883], [9.775, 1.052, 7.356], [8.08, 2.049, 10.96], [9.304, 9.421, 11.18], [5.28, 0.746, 11.596], [4.837, 8.443, 8.188], [1.883, 3.426, 12.698], [6.283, 1.078, 8.804], [0.777, 1.049, 6.769], [6.614, 7.718, 11.897], [5.702, 6.305, 5.759], [1.048, 8.533, 12.226], [4.962, 6.249, 10.102], [7.134, 6.383, 6.632], [0.438, 7.064, 11.837], [3.78, 4.45, 5.505], [2.109, 9.531, 5.644], [1.842, 8.138, 6.485], [5.511, 2.351, 8.158], [7.338, 8.763, 16.129], [2.535, 3.349, 7.458], [4.111, 5.93, 6.155], [8.916, 3.363, 10.596], [6.579, 3.515, 7.935], [10.327, 7.161, 10.338], [0.077, 9.874, 12.111], [1.511, 5.888, 11.861], [8.666, 7.864, 16.285], [9.069, 8.165, 10.158], [4.159, 5.885, 7.779], [8.142, 3.76, 7.657], [2.794, 3.078, 9.027], [3.168, 8.633, 14.018], [2.396, 4.567, 11.676], [8.185, 1.86, 15.019], [8.94, 2.442, 7.057], [2.239, 0.499, 6.342], [9.228, 8.556, 6.999], [8.087, 7.658, 6.23], [5.133, 6.892, 8.622], [8.111, 5.044, 6.632], [3.501, 2.99, 6.194], [4.367, 2.756, 9.227], [4.866, 2.257, 6.684], [10.284, 10.474, 13.567], [2.849, 6.98, 5.836], [6.026, 3.746, 10.981], [3.508, 9.333, 8.517], [3.264, 0.193, 7.623], [6.653, 6.576, 8.174], [2.259, 8.384, 8.054], [7.732, 7.482, 10.786], [10.033, 0.304, 18.861], [0.856, 0.466, 11.235], [4.49, 9.874, 11.381], [0.204, 7.961, 6.542], [2.47, 4.249, 10.098], [10.474, 2.916, 10.656], [6.164, 6.129, 12.308], [5.481, 8.602, 11.201], [9.706, 6.805, 12.859], [8.663, 4.085, 9.168], [0.508, 1.511, 10.075], [3.502, 9.737, 10.098], [8.773, 4.548, 11.704], [5.313, 5.121, 11.209], [1.937, 1.792, 9.411], [3.223, 4.625, 14.869], [9.102, 10.183, 6.747], [2.8, 1.732, 5.411], [9.939, 0.973, 8.976], [10.191, 8.066, 24.13], [4.942, 10.219, 20.809], [8.281, 5.284, 20.886], [6.69, 2.819, 24.132], [1.528, 5.33, 20.917], [1.443, 4.112, 24.504], [3.19, 1.343, 22.742], [6.614, 2.793, 18.507], [10.189, 9.318, 22.546], [3.191, 2.817, 24.13], [3.161, 4.267, 17.032], [10.122, 9.507, 20.461], [8.519, 2.843, 20.15], [7.889, 6.684, 19.399], [8.441, 1.673, 24.556], [3.19, 6.594, 22.744], [6.692, 6.593, 22.744], [8.439, 9.362, 24.504], [8.441, 5.481, 23.031], [8.439, 0.162, 20.965], [10.192, 6.596, 22.74], [1.44, 1.671, 24.554], [1.434, 1.294, 18.783], [1.402, 3.546, 16.227], [7.127, 2.268, 16.184], [10.274, 3.935, 20.378], [3.191, 8.067, 24.131], [4.94, 1.671, 24.556], [4.8, 5.619, 16.559], [3.462, 7.548, 19.836], [10.19, 1.345, 22.744], [4.898, 2.528, 20.252], [4.518, 8.314, 15.023], [4.941, 6.921, 24.556], [1.861, 6.527, 19.293], [6.69, 9.317, 22.548], [10.19, 4.068, 22.55], [8.535, 4.121, 17.028], [6.824, 9.5, 20.395], [6.424, 4.212, 16.853], [6.692, 8.066, 24.131], [1.369, 0.774, 16.911], [1.426, 2.761, 20.505], [4.936, 4.112, 24.505], [8.437, 4.113, 24.506], [2.984, 2.61, 18.438], [6.691, 1.344, 22.744], [4.957, 5.008, 20.969], [8.443, 6.921, 24.556], [4.94, 0.231, 23.031], [8.643, 8.18, 20.501], [10.441, 2.902, 18.432], [3.19, 4.067, 22.546], [3.276, 3.761, 20.454], [6.561, 3.92, 20.357], [1.439, 0.232, 23.029], [1.026, 8.309, 19.678], [4.94, 5.482, 23.032], [4.94, 9.361, 24.504], [8.439, 0.232, 23.031], [6.69, 4.066, 22.548], [8.854, 7.127, 17.724], [3.101, 9.323, 20.412], [1.439, 9.362, 24.502], [8.646, 3.102, 14.126], [10.308, 5.487, 19.06], [3.191, 9.316, 22.547], [10.191, 2.817, 24.132], [0.43, 10.304, 15.475], [1.44, 5.482, 23.032], [1.439, 6.921, 24.556], [6.873, 0.285, 18.726], [0.039, 4.951, 14.618], [6.85, 8.284, 13.394], [3.178, 10.57, 18.822], [3.961, 4.94, 12.146], [8.651, 6.499, 15.403], [6.367, 7.894, 19.418], [5.106, 0.241, 16.406], [4.904, 1.323, 18.267], [9.997, 8.723, 16.095], [4.709, 6.018, 14.459], [8.561, 1.774, 18.23], [9.337, 1.194, 15.987], [7.448, 0.701, 14.141], [2.081, 9.379, 14.86], [6.064, 9.825, 14.81], [1.549, 3.948, 14.382], [1.647, 6.045, 17.226], [6.665, 5.181, 18.713], [3.235, 5.015, 18.904], [4.756, 3.045, 16.798], [6.492, 4.876, 14.815], [6.34, 1.837, 10.588], [10.305, 5.095, 16.892], [8.582, 5.198, 13.615], [3.04, 7.074, 13.623], [1.429, 10.572, 20.862]]}, "run_times": ["melt and quench of 2 cells with the learned potential PET-MAD, 64 runs (170 atoms): 2,707 to 6,638 s each on 4 vCPUs (AMD EPYC, Intel Xeon).", "r²SCAN relaxation, 128 runs (170 atoms): 291 to 1,567 s each on 16 vCPUs (AMD EPYC, Intel Xeon).", "HSE06 single point, 4 runs (170 atoms): 476 to 1,054 s each on 16 vCPUs (AMD EPYC, Intel Xeon)."]}